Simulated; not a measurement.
{"series": "A free film of a compound in the phase body-centred tetragonal (P4₂/mnm) with (100) faces, 8 layers of cations thick, at its crystal's own lattice, bare", "what_changes": "the compound", "about": "These values are gathered from the members' own records, and the series may have further members that aren't given here. A pair of members is compared in the methods that have both. The methods disagree on it if two put it in opposite orders, each by more than any stated margin, and it's otherwise too close to tell if one is within that margin. Signs are counted likewise. A percentage is null where the mean size is within the margin. Agreement between methods doesn't show that they're right.", "quantities": [{"quantity": "the mean surface energy of its two faces, in J/m²", "methods_and_checks": ["Single points, in VASP unless another code is named, on r²SCAN+rVV10 structures that the learned potential PET-MAD searched, at 0 K with static nuclei. One-shot HSE06 is HSE06's energy and levels on r²SCAN+rVV10's orbitals, without self-consistency. r²SCAN+rVV10's bare surface energies, as means over Wulff shapes, against 17 measured on oxides, nearly all by calorimetry on powders: 28% off on average (our mark is 25%), and 7 are too large in size; the changes between them are 79% off (mark 50%), and 37 of 49 go the right way. This missed our marks. The measurements disagree too: monoclinic ZrO2 has 3.45 J/m² by its heat of solution (Radha et al., 2009), and 1.93 by that of adsorbing water (Drazin and Castro, 2015). r²SCAN+rVV10's shifts of the outer atoms, against 18 from diffraction on TiO2, Al2O3, MgO and ZnO: 64% off on average (our mark is 40%), and 12 are too large in size; 16 of 18 have the right sign. This missed our marks. A search with twice the effort, from another seed, found a lower form, by over 0.02 J/m², in 0 of 40 bare films that keep their phase. The largest gain was 0.00 J/m², or 0% of their mean surface energy. The records give the forms so found, but a film with no such start may have missed as much."], "members": [{"member": "AlN", "r²SCAN+rVV10": 1.938, "r²SCAN": 1.76, "PBEsol": 1.696, "LDA": 1.78, "one-shot HSE06": 1.669}, {"member": "GaN", "r²SCAN+rVV10": 1.49, "r²SCAN": 1.295, "PBEsol": 1.21, "LDA": 1.326, "one-shot HSE06": 1.201}, {"member": "ZnO", "r²SCAN+rVV10": 0.921, "r²SCAN": 0.766, "PBEsol": 0.672, "LDA": 0.78, "one-shot HSE06": 0.667}], "agreement": {"margin": 0.02, "all methods": {"on_each_member's_sign": {"agree": 3, "disagree": 0}, "on_each_pair's_order": {"agree": 3, "disagree": 0}}, "r²SCAN against r²SCAN+rVV10": {"on_each_member's_sign": {"agree": 3, "disagree": 0}, "on_each_pair's_order": {"agree": 3, "disagree": 0}, "mean_difference": -0.176, "mean_absolute_difference_as_percent_of_the_mean_size": 12.1, "mean_absolute_difference_in_changes_between_members_as_percent_of_their_mean_size": 3.9}, "PBEsol against r²SCAN+rVV10": {"on_each_member's_sign": {"agree": 3, "disagree": 0}, "on_each_pair's_order": {"agree": 3, "disagree": 0}, "mean_difference": -0.257, "mean_absolute_difference_as_percent_of_the_mean_size": 17.7, "mean_absolute_difference_in_changes_between_members_as_percent_of_their_mean_size": 3.7}, "LDA against r²SCAN+rVV10": {"on_each_member's_sign": {"agree": 3, "disagree": 0}, "on_each_pair's_order": {"agree": 3, "disagree": 0}, "mean_difference": -0.154, "mean_absolute_difference_as_percent_of_the_mean_size": 10.6, "mean_absolute_difference_in_changes_between_members_as_percent_of_their_mean_size": 2.3}, "one-shot HSE06 against r²SCAN+rVV10": {"on_each_member's_sign": {"agree": 3, "disagree": 0}, "on_each_pair's_order": {"agree": 3, "disagree": 0}, "mean_difference": -0.271, "mean_absolute_difference_as_percent_of_the_mean_size": 18.7, "mean_absolute_difference_in_changes_between_members_as_percent_of_their_mean_size": 3.4}}}, {"quantity": "the film's energy over the compound's usual crystal, in meV per cation", "methods_and_checks": ["Single points, in VASP unless another code is named, on r²SCAN+rVV10 structures that the learned potential PET-MAD searched, at 0 K with static nuclei. One-shot HSE06 is HSE06's energy and levels on r²SCAN+rVV10's orbitals, without self-consistency. r²SCAN+rVV10's bare surface energies, as means over Wulff shapes, against 17 measured on oxides, nearly all by calorimetry on powders: 28% off on average (our mark is 25%), and 7 are too large in size; the changes between them are 79% off (mark 50%), and 37 of 49 go the right way. This missed our marks. The measurements disagree too: monoclinic ZrO2 has 3.45 J/m² by its heat of solution (Radha et al., 2009), and 1.93 by that of adsorbing water (Drazin and Castro, 2015). r²SCAN+rVV10's shifts of the outer atoms, against 18 from diffraction on TiO2, Al2O3, MgO and ZnO: 64% off on average (our mark is 40%), and 12 are too large in size; 16 of 18 have the right sign. This missed our marks. A search with twice the effort, from another seed, found a lower form, by over 0.02 J/m², in 0 of 40 bare films that keep their phase. The largest gain was 0.00 J/m², or 0% of their mean surface energy. The records give the forms so found, but a film with no such start may have missed as much."], "members": [{"member": "AlN", "r²SCAN+rVV10": 318.5, "r²SCAN": 287.9, "PBEsol": 292.9, "LDA": 307.9, "one-shot HSE06": 279.4}, {"member": "GaN", "r²SCAN+rVV10": 328.6, "r²SCAN": 289.0, "PBEsol": 278.8, "LDA": 305.3, "one-shot HSE06": 267.4}, {"member": "ZnO", "r²SCAN+rVV10": 205.1, "r²SCAN": 172.3, "PBEsol": 155.7, "LDA": 181.7, "one-shot HSE06": 143.8}], "agreement": {"margin": 3.0, "all methods": {"on_each_member's_sign": {"agree": 3, "disagree": 0}, "on_each_pair's_order": {"agree": 2, "disagree": 1}}, "r²SCAN against r²SCAN+rVV10": {"on_each_member's_sign": {"agree": 3, "disagree": 0}, "on_each_pair's_order": {"agree": 2, "disagree": 0, "too_close_to_tell": 1}, "mean_difference": -34.3, "mean_absolute_difference_as_percent_of_the_mean_size": 12.1, "mean_absolute_difference_in_changes_between_members_as_percent_of_their_mean_size": 7.3}, "PBEsol against r²SCAN+rVV10": {"on_each_member's_sign": {"agree": 3, "disagree": 0}, "on_each_pair's_order": {"agree": 2, "disagree": 1}, "mean_difference": -41.6, "mean_absolute_difference_as_percent_of_the_mean_size": 14.6, "mean_absolute_difference_in_changes_between_members_as_percent_of_their_mean_size": 19.6}, "LDA against r²SCAN+rVV10": {"on_each_member's_sign": {"agree": 3, "disagree": 0}, "on_each_pair's_order": {"agree": 2, "disagree": 0, "too_close_to_tell": 1}, "mean_difference": -19.1, "mean_absolute_difference_as_percent_of_the_mean_size": 6.7, "mean_absolute_difference_in_changes_between_members_as_percent_of_their_mean_size": 10.4}, "one-shot HSE06 against r²SCAN+rVV10": {"on_each_member's_sign": {"agree": 3, "disagree": 0}, "on_each_pair's_order": {"agree": 2, "disagree": 1}, "mean_difference": -53.9, "mean_absolute_difference_as_percent_of_the_mean_size": 19.0, "mean_absolute_difference_in_changes_between_members_as_percent_of_their_mean_size": 18.0}}}, {"quantity": "the film's gap, in eV", "methods_and_checks": ["Single points, in VASP unless another code is named, on r²SCAN+rVV10 structures that the learned potential PET-MAD searched, at 0 K with static nuclei. One-shot HSE06 is HSE06's energy and levels on r²SCAN+rVV10's orbitals, without self-consistency. The crystals' ionisation energies in HSE06, one-shot or self-consistent, against 9 from photoemission on oxides and GaN: 7% off on average (our mark is 10%), and 3 are too large in size; the changes between them are 71% off (mark 50%), and 24 of 27 go the right way. This missed our marks. A search with twice the effort, from another seed, found a lower form, by over 0.02 J/m², in 0 of 40 bare films that keep their phase. The largest gain was 0.00 J/m², or 0% of their mean surface energy. The records give the forms so found, but a film with no such start may have missed as much. One-shot gaps are wider than self-consistent ones by 10% in TiO2, 32% in CeO2, and within 5% of them in our other compounds that had both."], "members": [{"member": "AlN", "r²SCAN+rVV10": 3.78, "one-shot HSE06": 4.47}, {"member": "GaN", "r²SCAN+rVV10": 2.23, "one-shot HSE06": 3.1}, {"member": "ZnO", "r²SCAN+rVV10": 1.12, "one-shot HSE06": 2.53}], "agreement": {"margin": 0.05, "one-shot HSE06 against r²SCAN+rVV10": {"on_each_member's_sign": {"agree": 3, "disagree": 0}, "on_each_pair's_order": {"agree": 3, "disagree": 0}, "mean_difference": 0.99, "mean_absolute_difference_as_percent_of_the_mean_size": 41.7, "mean_absolute_difference_in_changes_between_members_as_percent_of_their_mean_size": 27.1}}}, {"quantity": "the crystal's ionisation energy through the film's faces, as their mean, in eV", "methods_and_checks": ["Single points, in VASP unless another code is named, on r²SCAN+rVV10 structures that the learned potential PET-MAD searched, at 0 K with static nuclei. One-shot HSE06 is HSE06's energy and levels on r²SCAN+rVV10's orbitals, without self-consistency. The crystals' ionisation energies in HSE06, one-shot or self-consistent, against 9 from photoemission on oxides and GaN: 7% off on average (our mark is 10%), and 3 are too large in size; the changes between them are 71% off (mark 50%), and 24 of 27 go the right way. This missed our marks. A search with twice the effort, from another seed, found a lower form, by over 0.02 J/m², in 0 of 40 bare films that keep their phase. The largest gain was 0.00 J/m², or 0% of their mean surface energy. The records give the forms so found, but a film with no such start may have missed as much. One-shot gaps are wider than self-consistent ones by 10% in TiO2, 32% in CeO2, and within 5% of them in our other compounds that had both."], "members": [{"member": "AlN", "r²SCAN+rVV10": 6.22, "one-shot HSE06": 6.78}, {"member": "GaN", "r²SCAN+rVV10": 5.94, "one-shot HSE06": 6.48}, {"member": "ZnO", "r²SCAN+rVV10": 6.08, "one-shot HSE06": 7.17}], "agreement": {"margin": 0.05, "one-shot HSE06 against r²SCAN+rVV10": {"on_each_member's_sign": {"agree": 3, "disagree": 0}, "on_each_pair's_order": {"agree": 2, "disagree": 1}, "mean_difference": 0.73, "mean_absolute_difference_as_percent_of_the_mean_size": 12.0, "mean_absolute_difference_in_changes_between_members_as_percent_of_their_mean_size": 196.4}}}, {"quantity": "the mean surface stress, in N/m", "methods_and_checks": ["Single points, in VASP unless another code is named, on r²SCAN+rVV10 structures that the learned potential PET-MAD searched, at 0 K with static nuclei. One-shot HSE06 is HSE06's energy and levels on r²SCAN+rVV10's orbitals, without self-consistency. It hasn't been checked against measurements. A search with twice the effort, from another seed, found a lower form, by over 0.02 J/m², in 0 of 40 bare films that keep their phase. The largest gain was 0.00 J/m², or 0% of their mean surface energy. The records give the forms so found, but a film with no such start may have missed as much."], "members": [{"member": "AlN", "r²SCAN+rVV10": -2.77}, {"member": "GaN", "r²SCAN+rVV10": -1.39}, {"member": "ZnO", "r²SCAN+rVV10": -1.04}]}]}